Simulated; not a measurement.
{"subject": "Segregation of Cl in place of W to the coincidence interface of tetragonal WSi2(110) with Si-terminated 3C-SiC(111)", "series": ["Guests in place of W at the coincidence interface of tetragonal WSi2(110) with Si-terminated 3C-SiC(111), in which the guest changes", "Cl in place of W at the interfaces of WSi2 (C11b), in which the other material or the faces that meet changes"], "method": "Plane-wave PAW r²SCAN, at a cutoff of 390 eV, with no spin–orbit coupling, zero-point energy or entropy. The periodic cell has 144 sites and one guest for every 0.71 nm² of the interface, 9.0 Å from its images. Its size is fixed, and its second interface, whose atoms are held, is 13.6 Å away across the WSi2. The learned potential PET-MAD proposed forms at the interface from 39 starts. r²SCAN relaxed 3 of those forms, mostly the likeliest to be lowest. The perfect crystal, in a cell of 81 sites, was searched likewise. Throughout, the perfect crystal included, the guest replaces one W atom. It may prefer another sort of site, which isn't compared here. A guest beside a vacancy wasn't tried, and a large one may lie lower there. Nor was it tried on the sites of the SiC or inside that, where it may lie lower. Relaxations ran to 0.015 eV/Å, looser than the program's default, on 6 k-points with a Gaussian smearing of 0.25 eV. Each energy is a single point on 35 k-points, at a smearing of 0.15 eV, with a search for lower electronic states, extrapolated to no smearing. In those the program solves a few k-points and interpolates to the rest, which isn't its default, and the search's trials take a coarser mesh. The other cells' meshes are about as dense. The other methods are such single points on r²SCAN's lowest structures, scaled to their own volume of WSi2: PBEsol (390 eV, lengths × 0.9988) and RPBE (390 eV, lengths × 1.011). Neighbours are an element's atoms up to 1.25 times as far as its nearest. A segregation energy is a form's energy less that of the guest's lowest form in the perfect crystal, so a negative one means that the interface binds it. The perfect crystal's lowest form was also relaxed in r²SCAN in a cell of 432 sites. That changes its lowest energy by -0.03 eV in r²SCAN, -0.02 eV in PBEsol and -0.02 eV in RPBE, and the segregation energies count from there. Whether the guest would dissolve or precipitate isn't tested.", "known_errors": "In our tests on 6 cases at interfaces, twice the area moved the lowest segregation energy by 0.04 eV on average (8% of the mean size, and at most 0.11 eV), and the change in the work of separation by 0.07 eV on average (8% of the mean size, and at most 0.18 eV). Harder searches on other potentials found a form over 0.05 eV lower, in the bulk or at the interface, in none of 20 random cases, and on the faces in 4 of 20. None of those tests had a compound wire or SiO2. In MoSi2 and WSi2 a defect's energy can converge slowly with the cell's size. So a weak binding's sign may differ at a lower coverage. ", "lab_check": "Too few measurements could be compared to pass or fail our segregation energies at interfaces. Against the only one, a loosely measured enthalpy at Al's interface with Al₂O₃, r²SCAN bound the guest too weakly, by 57% of the measured size.", "clean_interface": {"method": "r²SCAN", "surface_cells_of_wire_and_partner": [4, 9], "angle_between_their_shortest_lattice_vectors_deg": 0.2, "wire_strain_percent": 0, "partner_principal_strains_percent": [-1.7, -2.5], "wire_thickness_A": 13.6, "partner_thickness_A": 10.5, "wire_atoms_in_a_full_layer": 12, "wire_atoms_added_at_the_interface": 0, "wires_outer_layers": [{"atoms": 12, "spacing_from_the_partners_first_layer_A": 2.44}], "pairs_across_the_interface": {"Si-C": {"shortest_A": 3.12}, "Si-Si": {"shortest_A": 2.34, "within_2.66_A": {"pairs_per_nm2": 2.8, "mean_A": 2.35}}, "W-C": {"shortest_A": 3.35}, "W-Si": {"shortest_A": 2.52, "within_3.28_A": {"pairs_per_nm2": 9.9, "mean_A": 2.79}}}, "work_of_separation_J_m2": 3.45, "work_of_parting_one_layer_within_the_wire_J_m2": 3.96, "found_by": "learned potentials' searches over translations and the number of the wire's formula units, with the lowest forms relaxed in r²SCAN. The orientation and termination were chosen, and the interface was kept sharp."}, "in_the_perfect_crystal": [{"form": "in place of W", "r²SCAN": {"site_without_the_guest": {"neighbours": "10 Si at a mean 2.61 Å and 4 W at a mean 3.21 Å", "Voronoi_volume_A3": 13.4}, "guest_off_that_site_A": 0.89, "guest_to_neighbours_A": {"Si": [2.07, 2.45, 2.45, 2.45, 2.45]}, "guest_Voronoi_volume_A3": 14.2, "largest_move_of_the_host_A": 0.34, "guest_Bader_charge_e": -1.07, "guest_Hirshfeld_moment_muB": 0.0}, "PBEsol": {"guest_Hirshfeld_moment_muB": 0.0}, "RPBE": {"guest_Hirshfeld_moment_muB": 0.0}}], "at_the_interface": [{"form": "in place of W, 0.6 Å from the plane (the roomiest site)", "such_places_per_nm2": 2.82, "r²SCAN": {"site_without_the_guest": {"neighbours": "10 Si at a mean 2.65 Å, 2 W at a mean 3.21 Å and 3 C at a mean 3.72 Å", "Voronoi_volume_A3": 14.1}, "guest_off_that_site_A": 1.12, "guest_to_neighbours_A": {"Si": [2.19, 2.34, 2.38], "C": [2.85, 3.17, 3.29]}, "guest_Voronoi_volume_A3": 16.3, "largest_move_of_the_host_A": 0.45, "guest_Bader_charge_e": -0.95, "guest_Hirshfeld_moment_muB": 0.0, "segregation_energy_eV": -4.0}, "PBEsol": {"guest_Hirshfeld_moment_muB": 0.0}, "RPBE": {"guest_Hirshfeld_moment_muB": 0.0}}, {"form": "in place of W, 0.5 Å from the plane", "such_places_per_nm2": 1.41, "r²SCAN": {"site_without_the_guest": {"neighbours": "10 Si at a mean 2.65 Å, 2 W at a mean 3.21 Å and 3 C at a mean 3.72 Å", "Voronoi_volume_A3": 14.0}, "guest_off_that_site_A": 1.24, "guest_to_neighbours_A": {"Si": [2.12, 2.35, 2.37], "C": [2.84, 3.05, 3.23]}, "guest_Voronoi_volume_A3": 16.4, "largest_move_of_the_host_A": 0.43, "guest_Bader_charge_e": -0.96, "guest_Hirshfeld_moment_muB": 0.0, "segregation_energy_eV": -3.42}}, {"form": "in place of W, 0.7 Å from the plane (the tightest site)", "such_places_per_nm2": 1.41, "r²SCAN": {"site_without_the_guest": {"neighbours": "9 Si at a mean 2.57 Å and 2 W at a mean 3.11 Å", "Voronoi_volume_A3": 13.3}, "guest_off_that_site_A": 0.91, "guest_to_neighbours_A": {"Si": [2.15, 2.41]}, "guest_Voronoi_volume_A3": 16.9, "largest_move_of_the_host_A": 0.36, "guest_Bader_charge_e": -0.9, "guest_Hirshfeld_moment_muB": 0.0, "segregation_energy_eV": -2.59}}], "lowest_form": {"segregation_energy_eV": {"r²SCAN": -4.0, "PBEsol": -3.35, "RPBE": -3.43}, "agreement": "The methods agree on the sign. In r²SCAN, PBEsol and RPBE the interface binds the guest. They span 0.65 eV, or 16% of the largest."}, "cohesion": {"method": "The cell is parted between its two materials by 13 Å of vacuum, with a dipole correction, and relaxed. The change in the work of separation is the guest's energy on the faces less that in its lowest form at the interface (Rice and Wang's measure), so a positive one strengthens it and a negative one embrittles it. This is ideal brittle parting, with no plasticity, and it matters only as far as the guest gathers there. r²SCAN relaxed 2 of the potential's forms on the faces. The two materials stay joined at the cell's second interface.", "lab_check": "This sort missed its lab check, of the sign of a guest's effect on adhesion. With the guest in the lowest form that counted on either face, r²SCAN (in some cases r²SCAN+rVV10) had the right sign in 12 of 13 cases where it lowers a measured adhesion, and in 6 of 11 where it raises one (3 of 11 before we found values on oxides' faces unsound, and stopped counting them). With the guest kept on the wire's face those were 9 of 13 and 9 of 11. Most of the measurements are loose, and a bare face can be far more reactive than a real one.", "doubts": ["Some of these results are doubtful; see the notes after them."], "with_the_guest_on_the_face_of_the_wire": {"form": "1.7 Å beyond the outermost plane of the face of WSi2, with one W site left empty 2.5 Å away", "r²SCAN": {"site_without_the_guest": {"neighbours": "8 Si at a mean 2.59 Å and 2 W at a mean 3.15 Å"}, "guest_off_that_site_A": 2.53, "guest_to_neighbours_A": {"Si": [2.36, 2.37]}, "largest_move_of_the_host_A": 0.3, "guest_Bader_charge_e": -0.73, "guest_Hirshfeld_moment_muB": 0.0, "change_in_work_function_eV": 0.08, "segregation_energy_eV": -6.92}, "PBEsol": {"guest_Hirshfeld_moment_muB": 0.0}, "RPBE": {"guest_Hirshfeld_moment_muB": 0.0}, "change_in_work_of_separation_eV_per_guest": {"r²SCAN": -2.92, "PBEsol": -2.89, "RPBE": -3.05}, "at_this_coverage": {"r²SCAN": {"J_m2": -0.66, "percent_of_the_clean_work": -19.1}}, "agreement": "The methods agree on the sign. In r²SCAN, PBEsol and RPBE it lowers the work of this parting, which isn't the easiest. They span 0.16 eV, or 5% of the largest."}, "with_the_guest_on_the_face_of_the_other_material": {"form": "2.1 Å beyond the outermost plane of the face of SiC, with one W site left empty on the other face", "r²SCAN": {"site_without_the_guest": {"neighbours": "8 Si at a mean 2.59 Å and 2 W at a mean 3.15 Å"}, "guest_to_neighbours_A": {"Si": [2.08]}, "largest_move_of_the_host_A": 0.09, "guest_Bader_charge_e": -0.8, "guest_Hirshfeld_moment_muB": 0.1, "change_in_work_function_eV": 0.08, "segregation_energy_eV": -8.32}, "PBEsol": {"guest_Hirshfeld_moment_muB": 0.1}, "RPBE": {"guest_Hirshfeld_moment_muB": 0.09}, "change_in_work_of_separation_eV_per_guest": {"r²SCAN": -4.32, "PBEsol": -4.31, "RPBE": -4.41}, "at_this_coverage": {"r²SCAN": {"J_m2": -0.98, "percent_of_the_clean_work": -28.3}}, "agreement": "The methods agree on the sign. In r²SCAN, PBEsol and RPBE it lowers the work of separation of the interface. They span 0.10 eV, or 2% of the largest."}, "notes_on_the_results": {"doubts": ["In r²SCAN, PBEsol and RPBE, on the faces, the cell without the guest is magnetic, and the guest can change its moments."]}}, "structure": {"about": "The lowest form at the interface, relaxed in r²SCAN, in Å, from the guest outwards. The interface is normal to z.", "cell": [[9.029, 0.0, 0.0], [4.459, 7.851, 0.0], [-0.456, -0.265, 24.148]], "atoms": "Cl 0.00 0.00 0.00; Si 0.53 0.07 2.12; Si 1.79 1.40 -0.53; Si 1.61 -1.54 -0.84; C -1.01 -0.77 2.55; Si -0.99 2.70 -0.50; Si -0.89 -2.82 -0.46; Si 0.21 0.54 -2.99; Si -2.50 0.18 1.87; C 0.55 1.82 2.53; Si -3.03 0.97 -0.47; C 2.06 -0.85 2.42; Si -0.93 -2.52 1.93; Si -0.98 2.66 1.88; Si -1.93 -0.73 -2.78; Si -3.14 -1.46 -0.71; W 0.26 -2.06 -2.94; W 3.65 -0.11 -0.83; Si 2.01 -2.65 1.78; Si 2.01 2.74 1.81; W -2.00 1.86 -2.82; Si 3.56 0.06 1.70; Si 2.50 -0.72 -2.99; C -2.48 1.87 2.58; W 1.35 3.78 -0.69; Si 0.24 3.16 -2.86; W 2.48 1.86 -2.93; C 0.54 -3.39 2.61; Si -0.97 -0.80 4.44; Si 3.83 2.52 -0.75; C 3.56 1.83 2.38; C -3.95 -0.81 2.44; Si 0.55 1.81 4.42; Si -1.99 -3.37 -2.89; Si 2.07 -0.84 4.35; C -2.43 -3.40 2.56; Si -3.91 -2.59 1.82; Si 2.54 -3.37 -2.90; C -0.96 0.94 5.07; W -0.89 -0.06 -5.19; C 0.57 -1.67 5.03; Si -2.47 1.82 4.43; C 2.07 0.91 4.98; Si 1.36 1.25 -5.19; W -4.23 -2.06 -2.94; Si 1.37 -1.38 -5.20; Si 0.58 -3.42 4.45; Si 4.79 0.56 -2.93; Si -0.91 2.54 -5.16; C -2.46 -1.68 5.05; Si 3.57 1.81 4.33; Si -0.87 -2.68 -5.18; Si -3.94 -0.81 4.36; Si -5.29 -2.69 -0.65; Si 5.11 2.78 1.81; Si -2.42 -3.43 4.43; Si -3.14 1.24 -5.17; C 0.52 3.55 5.03; Si -3.13 -1.38 -5.16; W 3.63 -0.07 -5.19; Si 4.76 3.19 -2.91; C -3.97 0.93 5.02; W 1.34 3.85 -5.18; C -2.48 3.55 5.07; Si 3.60 2.54 -5.18; C -5.44 -3.42 2.46; W 5.86 3.91 -0.64; Si -0.96 0.92 6.96; C 3.54 3.53 5.04; Si 0.58 -1.70 6.91; Si 2.07 0.90 6.88; Si 0.22 0.60 -7.45; Si -2.44 -1.70 6.93; C 0.56 0.04 7.54; C -5.45 -1.69 4.99; W 0.24 -2.01 -7.43; Si -2.02 -0.70 -7.46; Si 0.53 3.52 6.91; Si -5.44 -3.43 4.37; Si 2.50 -0.70 -7.47; W -2.04 1.92 -7.41; Si -5.37 -2.69 -5.19; C -2.46 0.02 7.61; C -0.91 -2.58 7.54; Si -3.96 0.91 6.94; W 2.47 1.92 -7.43; C -0.96 2.66 7.61; Si 0.22 3.24 -7.45; Si -2.47 3.52 6.96; C 2.04 2.64 7.50; C 2.09 -2.59 7.54; C 3.57 0.03 7.53; Si -2.01 -3.32 -7.44; Si 2.50 -3.32 -7.45; Si 3.55 3.52 6.92; W 5.86 3.85 -5.15; W -4.27 -2.00 -7.43; Si 4.73 0.60 -7.45; C -3.95 -2.59 7.50; Si -5.45 -1.71 6.88; Si 4.73 3.23 -7.45; Si 0.59 0.03 9.42; C 5.04 2.65 7.61; W -0.91 -0.02 -9.67; Si -0.88 -2.59 9.42; Si -2.45 0.01 9.54; Si 1.35 1.28 -9.75; Si -0.95 2.63 9.53; Si 2.05 2.62 9.37; Si 1.34 -1.33 -9.78; Si 2.12 -2.61 9.42; Si -0.92 2.60 -9.66; Si 3.57 0.00 9.42; Si -0.88 -2.63 -9.78; C 2.07 -0.87 9.98; C -0.89 -0.87 10.17; Si -3.18 1.29 -9.66; C 0.61 1.76 10.11; Si -3.17 -1.36 -9.73; W 3.60 -0.02 -9.68; Si -3.93 -2.61 9.37; W 1.32 3.91 -9.66; C -2.46 1.75 10.12; Si 3.56 2.60 -9.72; C 0.61 -3.44 10.17; C -2.40 -3.48 9.91; C 3.49 1.74 10.11; C -3.99 -0.92 10.11; Si 5.06 2.62 9.54; Si -5.41 -2.62 -9.74; W 5.83 3.91 -9.67; C -5.39 -3.43 10.11; Si 0.16 0.67 -12.02; Si 2.02 -0.90 11.86; W 0.22 -1.95 -11.94; Si -2.08 -0.65 -11.92; W -2.06 1.98 -11.80; Si 0.21 3.30 -11.87; W 2.44 1.99 -11.98; Si -2.47 -3.51 11.78; Si 2.47 -3.29 -12.02; Si 4.72 0.67 -11.91; W -4.29 -1.96 -11.98; Si 4.67 3.26 -11.92"}, "run_times": ["relaxations with the learned potential PET-MAD, which propose the guest's sites, 3 runs (81 to 144 atoms): 68 to 188 s each on 16 vCPUs (AMD EPYC, Intel Xeon).", "r²SCAN relaxation, 13 runs (81 to 144 atoms): 34 to 1,876 s each on 8 vCPUs (AMD EPYC, Intel Xeon).", "r²SCAN single point, with a search for lower electronic states, in the DFT code, 4 runs (81 atoms): 222 to 529 s each on 8 vCPUs (AMD EPYC, Intel Xeon).", "PBEsol stresses of the perfect crystal, for its lattice, in the DFT code (3 atoms): 22 s on 16 vCPUs (AMD EPYC).", "PBEsol single point, with a search for lower electronic states, in the DFT code, 4 runs (81 atoms): 107 to 213 s each on 8 vCPUs (AMD EPYC, Intel Xeon).", "RPBE stresses of the perfect crystal, for its lattice, in the DFT code (3 atoms): 25 s on 16 vCPUs (AMD EPYC).", "RPBE single point, with a search for lower electronic states, in the DFT code, 4 runs (81 atoms): 99 to 446 s each on 8 vCPUs (AMD EPYC, Intel Xeon).", "r²SCAN single point, with a search for lower electronic states, in the DFT code, 6 runs (144 atoms): 329 to 2,902 s each on 16 vCPUs (AMD EPYC 9755, Intel Xeon).", "PBEsol single point, with a search for lower electronic states, in the DFT code, 3 runs (144 atoms): 155 to 590 s each on 16 vCPUs (AMD EPYC 9R45, Intel Xeon).", "PBEsol single point, with a search for lower electronic states, in the DFT code, 2 runs (144 atoms): 21 to 45 s each on one H200.", "RPBE single point, with a search for lower electronic states, in the DFT code, 3 runs (144 atoms): 125 to 1,427 s each on 16 vCPUs (AMD EPYC, Intel Xeon).", "RPBE single point, with a search for lower electronic states, in the DFT code, 2 runs (144 atoms): 16 to 47 s each on one H200.", "r²SCAN single point, with a search for lower electronic states, in the DFT code (144 atoms): 60 s on one H200.", "r²SCAN relaxation (432 atoms): 16 s on one H100.", "r²SCAN single point, with a search for lower electronic states, in the DFT code, 2 runs (432 atoms): 55 to 77 s each on one H100.", "PBEsol single point, with a search for lower electronic states, in the DFT code, 2 runs (432 atoms): 23 to 32 s each on one H100.", "RPBE single point, with a search for lower electronic states, in the DFT code, 2 runs (432 atoms): 25 to 35 s each on one H100."]}